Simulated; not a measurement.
{"formula": "BaMgS2", "space_group": "Pnma", "property": "effective masses", "method": {"name": "r²SCAN+rVV10 without spin–orbit coupling or phonons, as the bare bands' conductivity masses, averaged over each edge's carriers at 300 K", "program": "The DFT code and BoltzTraP2 26.3.1", "known_error": "In our tests against HSE06 with spin–orbit coupling, r²SCAN's mean masses were 8% off for the electrons of 12 semiconductors and 13% off for the holes of nine, which were mostly too light."}, "notes": ["A carrier's mass is the harmonic mean over directions.", "The distance to the next band is the least at one k-point, among the states within 0.1 eV of the edge.", "The remaining notes are on the crystal's structure and ground state.", "The gap in r²SCAN+rVV10 is typically 20 to 30% too narrow, by our tests."], "values": {"electron_mass_mₑ": 0.5, "electron_masses_by_direction_mₑ": {"along b": 0.35, "along c": 0.53, "along a": 0.86}, "electron_density_of_states_mass_mₑ": 0.53, "effective_density_of_conduction_states_at_300_K_per_cm3": 9.8e+18, "conduction_bottom_at": "Γ", "distance_to_the_next_conduction_band_eV": 0.58, "hole_mass_mₑ": 1.1, "hole_masses_by_direction_mₑ": {"along a": 0.39, "along c": 5.3, "along b": 8.2}, "hole_density_of_states_mass_mₑ": 2.5, "effective_density_of_valence_states_at_300_K_per_cm3": 9.8e+19, "valence_top_at": "Γ", "distance_to_the_next_valence_band_eV": 0.0}, "structure": {"cell": {"a": 7.192, "b": 4.126, "c": 14.019}, "sites": [["Ba", "4c", 0.1885, 0.25, 0.1308], ["Mg", "4c", 0.2917, 0.25, 0.8666], ["S", "4c", 0.0515, 0.25, 0.7421], ["S", "4c", 0.2543, 0.25, 0.4584]], "relaxed_in": "r²SCAN+rVV10", "starting_structure": "a calculated one from the Open Quantum Materials Database"}, "ground_state": {"method": "r²SCAN+rVV10", "program": "dft", "energy_above_hull_meV_per_atom": 19, "magnetic_order": "none"}, "run_times": {"this_property": ["r²SCAN+rVV10 single point with band energies, 6 runs (16 atoms, 24 k-points): from 9 s (bands at 32 k-points) to 31 s (bands at 320 k-points) on 16 vCPUs (AMD EPYC), summing to 2.0 min.", "BoltzTraP2, band interpolation and Boltzmann transport (16 atoms, 8 bands, 644 irreducible k-points): 9 s on 4 vCPUs (Intel Xeon).", "Together these used 33 vCPU-minutes."]}}